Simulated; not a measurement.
{"formula": "Rb4AuOBr", "space_group": "I4mm", "property": "spin–orbit splittings at the band edges", "method": {"name": "r²SCAN with spin–orbit coupling", "program": "dft", "known_error": "In our tests on 11 semiconductors with no atom heavier than tellurium, r²SCAN's split-off energies were typically 5% under the measured ones (in Carrier and Wei, arXiv:cond-mat/0403409), while its gaps are usually too narrow, and its spin splittings have had only one test against measurement (Sakano et al., arXiv:1205.3005)."}, "notes": ["The bands, and so the gap, were made self-consistent with spin–orbit coupling, with no atom moved.", "Coordinates of k are in the reciprocal axes of the conventional cell."], "caution": "Some of these results are doubtful; see the notes after them.", "values": {"r²SCAN_gap_without_the_coupling_eV": 0.72, "r²SCAN_gap_with_the_coupling_eV": 0.66, "valence_top_at": "Γ", "conduction_bottom_at": "near k = (0.49, 0, 0.51)", "valence_spin_splitting_meV": 0, "valence_spin_splitting_coefficient_α_eV_Å": "under 0.05", "conduction_spin_splitting_meV": 2, "conduction_spin_splitting_coefficient_α_eV_Å": 0.13}, "structure": {"cell": {"a": 5.392, "c": 17.101}, "sites": [["Rb", "2a", 0, 0, 0], ["Rb", "2a", 0, 0, 0.3122], ["Rb", "4b", 0, 0.5, 0.1545], ["Au", "2a", 0, 0, 0.7972], ["O", "2a", 0, 0, 0.1554], ["Br", "2a", 0, 0, 0.5149]], "relaxed_in": "r²SCAN+rVV10", "starting_structure": "a calculated one from the Alexandria database"}, "ground_state": {"method": "r²SCAN+rVV10", "program": "dft", "energy_above_hull_meV_per_atom": 34, "magnetic_order": "none"}, "notes_on_the_results": {"notes": ["r²SCAN's gap with the coupling, 0.66 eV, is well under HSE06's with spin–orbit coupling, 1.47, which can make the spin splittings many times too large.", "Without the coupling, neither edge is a threefold level that lies clear of the other bands, so no split-off energy is given.", "Spins at the valence edge: the band's two branches lie within 1 meV of each other. Near Γ they have no splitting that is linear in k, or one with a coefficient under 0.05 eV Å. The fit gives about 0.005, which is too small to be resolved here.", "Spins at the conduction edge: the band's two branches lie 2.1 meV apart. The edge lies 0.008 Å⁻¹ from the zone-boundary point k = (0.5, 0, 0.5), where time reversal makes them meet, and under 1 meV lower than the band there. Near that point they part by 2αk, with a linear coefficient α of 0.13 eV Å along [1 0 0], under 0.05 along [0 1 0], and next to nothing at right angles to both. The spins keep mostly to one axis, along [0 1 0]. Their component along it makes up 90% of their squared length, with each direction of k weighted by its splitting squared. The points that are equivalent to it, or nearly, have other axes, and over them all the share is 47%. Rashba's pattern makes up 34% of the spins' squared length, with the same weights.", "The remaining notes are on the crystal's structure and ground state.", "In our tests on compounds of Rh, Ir, Pd, Pt or Au with oxygen or a halogen, so narrow a gap in r²SCAN+rVV10 was typically 45 to 65% narrower than HSE06's, which may itself be too wide."]}, "run_times": {"this_property": ["r²SCAN single point, 2 runs (7 atoms): 13 s (36 k-points) and 13 s (147 k-points) on 4 vCPUs (Intel Xeon).", "r²SCAN single point with band energies, 2 runs (7 atoms, 100 k-points): 18 s (bands at 8 k-points) and 45 s (bands at 61 k-points) on 4 vCPUs (Intel Xeon).", "r²SCAN+SOC single point with band energies (7 atoms, 75 k-points, with a search for the band edges over many further k-points): 11 s on 16 vCPUs (AMD EPYC).", "Together these used 8.9 vCPU-minutes."]}}